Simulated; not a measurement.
{"property": "adsorption energy", "adsorbate": "Ni(PF3)4", "adsorbate_name": "tetrakis(trifluorophosphine)nickel", "adsorbate_formula": "F12NiP4", "surface": "bare Cu(111)", "series": ["Adsorption of compounds of Ni on bare Cu(111), changing the ligands", "Adsorption of Ni(PF3)4 on the metals, nitrides and oxides that meet in selective deposition, changing the surface"], "definition": "The energy of the slab with one adsorbate, less those of the relaxed clean slab and the free adsorbate, so that a negative one means binding. It has no zero-point, thermal or spin–orbit term.", "method": "Plane-wave PAW DFT, with a dipole correction and Gaussian smearing of 0.2 eV, extrapolated to none. r²SCAN+rVV10 relaxed the slabs at a cutoff of 570 eV with a shifted 2×2 mesh, and their energies are single points with a shifted 4×4 mesh. rev-vdW-DF2 and vdW-DF2 each relaxed the lowest structure and its references again, with no search of its own (so a looser form may be lower in it) and with the slab scaled to its own lattice, at 510 eV (570 for vdW-DF2). The free adsorbate is in a box, at Γ with 0.01 eV of smearing, relaxed from a conformer that the learned potential OrbMol chose. The DFT code's cutoffs are the middle of a smooth edge, and its single points have its search for lower electronic states. The slab's runs have no spin, and that with the adsorbate was tested for a magnetic state.", "slab": "The slab was cut from the bulk crystal, with 4 atomic layers. The lowest 2 are held at the bulk's places. Its cell has 64 Cu, and one adsorbate on one side, which is 1.14 per nm².", "search": "The learned potential PET-MAD with D3 and another learned potential proposed poses from 240 starts and 48 further moves. DFT took a few steps in 10 trials, and went on to relax 5. The search was for the whole molecule, and didn't look for its reactions, whose products may lie much lower. Starts were put in contact, so a barrier may lie between the gas and a structure here.", "known_errors": "Against 16 measured energies of NH₃ and small organic molecules on Cu, Ag, Au and Pt, r²SCAN+rVV10 failed our check. It missed them by 0.22 eV on average (31% of their mean), always binding too strongly, and changes between like cases by 0.22 eV (42%). The other methods' errors in the energies were 11% in rev-vdW-DF2, 34% in vdW-DF2 and 55% in RPBE (4 cases). None of those adsorbates had F or Ni or P. Against the RPA on its own structures, on Cu, Ru, Mo and TiN, r²SCAN+rVV10 bound molecules more strongly by 0.42 eV on average (44%, in 38 cases), and atoms and radicals by 0.45 eV (12%, in 17). rev-vdW-DF2 did so by 21% and 13%. In 70 random cases, two searches that were at least as thorough as this one differed by over 0.05 eV in five (by up to 1.2 eV, or about 50%), and in a sixth only one of them found a minimum with the molecule whole. So a lower structure is missed in a few per cent or more. In 25 cases, 1.3 to 2 times the area moved the energy by 0.02 eV on average (1%), and 0.19 at most. On ten metallic faces two more held layers moved CO's and O's energies by 0.06 eV on average (2%), and by 0.13 at most.", "adsorption_energy_eV": {"r²SCAN+rVV10": -0.7, "rev-vdW-DF2": -0.46, "vdW-DF2": -0.53}, "agreement": "The 3 functionals agree on the sign. They span 0.24 eV, or 34% of r²SCAN+rVV10's value.", "lower_product_from_another_start": {"about": "So in r²SCAN+rVV10 the whole adsorbate is at best metastable. The barrier to this wasn't calculated and may be high, and other products may lie lower.", "binding": "It is split into F9NiP3 (bonded to the surface's Cu) and F3P (bonded to the surface's Cu). Within the adsorbate 1 Ni–P bond opened.", "energy_from_the_same_zero_eV": {"r²SCAN+rVV10": -1.92, "rev-vdW-DF2": -1.29, "vdW-DF2": -0.67}}, "log10_of_the_desorption_rate_per_s": {"about": "Only an estimate, which takes the binding energy for the barrier. Its prefactor of 1e16 per second is assumed, and could be off by two or three powers of ten. Each 0.1 eV of error in the energy is about another, and r²SCAN+rVV10 mostly binds too strongly, so the true rate is probably higher, and may lie outside the range. A reaction may come first.", "150 °C": {"r²SCAN+rVV10": 8, "range_over_the_functionals": [8, 11]}, "300 °C": {"r²SCAN+rVV10": 10, "range_over_the_functionals": [10, 12]}}, "in_r²SCAN+rVV10": {"geometry": {"about": "A bond here is a distance within 0.4 Å of the sum of two covalent radii, or 0.3 Å with H.", "binding": "No atom of it is within bonding distance of the surface, and it has no ordinary hydrogen bond.", "pair_that_comes_nearest_to_a_bond_ang": {"adsorbate F to surface Cu": 3.04}, "height_of_its_lowest_F_over_the_outermost_Cu_ang": 3.02, "largest_move_in_the_slab_but_for_H_ang": {"Cu": 0.01}, "shortest_distance_to_its_periodic_images_ang": 4.51}, "parts_of_the_energy_eV": {"straining_the_slab": 0.0, "straining_the_adsorbate": 0.01, "between_its_periodic_images_without_the_slab": -0.03, "joining_the_two_in_those_shapes": -0.68}, "rVV10's_term_within_the_whole_eV": -0.57, "bader_charges_e": {"net_on_the_adsorbate's_atoms": -0.12}, "dipole_of_the_free_adsorbate_debye": 0.0, "work_function_clean_and_covered_eV": [4.93, 4.59], "d_band_centre_of_the_clean_site_from_the_fermi_level_eV": {"Cu": -2.61}, "other_relaxed_structures": [{"binding": "1 of its P is bonded to 2 Cu of the surface; its Ni is bonded to 2 Cu of the surface; 2 of its F are each bonded to 1 Cu of the surface; 1 of its P is bonded to 1 Cu of the surface.", "closest_bonds": ["adsorbate P (which had bonds to 3 F and 1 Ni) to surface Cu, 2.28 Å", "adsorbate P (which had bonds to 3 F and 1 Ni) to surface Cu, 2.34 Å"], "energy_from_the_same_zero_eV": -0.36}], "structure": {"about": "In Å, from the slab's nearest atom, with z along the outward normal.", "cell_ang": [[10.07, 0.0, 0.0], [-5.035, 8.721, 0.0], [0.0, 0.0, 27.0]], "adsorbate": ["Ni -1.28 -2.19 4.51", "F 1.50 -1.90 3.05", "P 0.41 -1.17 3.89", "F 1.36 -0.58 4.99", "F 0.28 0.13 3.02", "F -0.83 -0.91 7.35", "P -1.28 -2.19 6.58", "F -0.39 -3.22 7.34", "F -2.62 -2.44 7.34", "F -3.99 -0.70 4.99", "P -3.01 -1.23 3.89", "F -2.92 0.08 3.05", "F -4.06 -1.99 3.03", "F -2.42 -4.73 3.03", "P -1.25 -4.16 3.89", "F -1.22 -5.27 4.98", "F -0.06 -4.69 3.03"], "nearest_atoms_of_the_slab": ["Cu 0.00 0.00 0.00", "Cu -3.78 -2.18 0.00", "Cu 0.00 -4.36 0.00", "Cu -2.52 -4.36 0.00", "Cu 1.26 -2.18 0.00", "Cu -2.52 0.00 0.00", "Cu -5.04 0.00 0.00", "Cu -1.26 -6.54 0.00", "Cu 2.52 0.00 0.00", "Cu -6.29 -2.18 0.00", "Cu -3.78 -6.54 0.00", "Cu 1.26 -6.54 0.00"]}}, "as_the_other_functionals_relaxed_it": {"rev-vdW-DF2": {"lattice_longer_by_percent": 1.3, "distance_from_its_F_to_Cu_ang": 3.25}, "vdW-DF2": {"lattice_longer_by_percent": 5.4, "distance_from_its_F_to_Cu_ang": 3.3}}, "orbital_levels_from_the_vacuum_eV": {"about": "An empty level within 1.2 eV of the vacuum is left out.", "r²SCAN+rVV10": {"free_adsorbate": {"highest_filled": -7.12, "lowest_empty": -1.85}}}, "runs_below": "They are those on the slab with its adsorbate, and any that ran out of memory. The references' had like inputs, and are left out with their warnings. The first steps were stopped after six on purpose, which the DFT code can call a failure.", "run_times": ["relaxations with a learned potential, and not DFT (81 atoms): 49 s on one shared H100.", "search for poses with the learned potential PET-MAD-S 1.6.0 and D3 (81 atoms): 1,163 s on 16 vCPUs (AMD EPYC).", "r²SCAN+rVV10 first steps from several poses in the DFT code, 3 runs (81 atoms): 569 to 1,027 s each on 8 vCPUs (AMD EPYC, Intel Xeon).", "r²SCAN+rVV10 relaxation, 5 runs (81 atoms): 94 to 364 s each on 8 vCPUs (AMD EPYC).", "r²SCAN+rVV10 single point (81 atoms): 1,009 s on 32 vCPUs (Intel Xeon).", "r²SCAN+rVV10 single point, 4 runs (81 atoms): 365 to 496 s each on 16 vCPUs (AMD EPYC, Intel Xeon).", "rev-vdW-DF2 relaxation, 2 runs (81 atoms): 111 to 377 s each on 8 vCPUs (AMD EPYC).", "rev-vdW-DF2 single point, 2 runs (81 atoms): 96 to 117 s each on 16 vCPUs (AMD EPYC).", "vdW-DF2 relaxation, 2 runs (81 atoms): 300 to 342 s each on 8 vCPUs (AMD EPYC).", "vdW-DF2 single point, 2 runs (81 atoms): 134 to 137 s each on 16 vCPUs (AMD EPYC)."]}